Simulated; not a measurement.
{"subject": "Diffusion of one Co adatom on Ru(0001) with Ir in a quarter of its top layer", "series": ["Adatoms on Ru(0001) with Ir in a quarter of its top layer, in which the adatom changes", "Co adatoms on Ru(0001), with a solute in a quarter of its top layer, in which the solute changes"], "substrate": "The cell has Ir₄Ru₆₀ and one adatom, in 10.79 × 10.79 Å at 60°, and is 21.9 Å high. It was cut from the hcp crystal (a = 2.697 Å in r²SCAN+rVV10, and r²SCAN+rVV10's c/a of 1.577), with close-packed rows along x, and its lowest 32 atoms are held. The added element's arrangement is a chosen model, p(2×2), and wasn't compared with others, such as mixed, clustered or misfitted ones. The clean slab was relaxed in each semilocal method, also from one random shake, which found nothing lower by over 0.02 eV. No other reconstruction was tried, whatever the real face does.", "method": {"r²SCAN+rVV10": "Plane-wave PAW in the DFT code, with a cutoff of 570 eV (the middle of a smooth one), 3 × 3 k-points centred on Γ, Gaussian smearing of 0.15 eV extrapolated to zero, and a dipole correction. Spin is collinear, with a free moment. Each site and saddle is converged to 0.03 eV/Å on DFT's own forces, and each saddle's DFT curvature along its path is negative or nearly zero, unless a doubt says otherwise. Forces had an SCF tolerance of 1e-6 eV an atom, which is looser than the default. Each energy had the default, and the program's search for lower electronic states.", "PBEsol": "Converged in the same way at its own lattice constant (-0.2%), with a cutoff of 420 eV. r²SCAN+rVV10's points didn't give its barriers, so it had a search of its own, from those paths.", "RPBE": "Converged in the same way at its own lattice constant (+1.4%), with a cutoff of 420 eV. Its points began at r²SCAN+rVV10's, and it had no search of its own for other sites or paths.", "search": "The learned potential PET-OMat-S v1.0.0, corrected to this case's 15 r²SCAN+rVV10 points, proposed the structures. From 9 unlike places it found 4 sites and traced 5 paths between sites, and 6 exchanges with one surface atom, of which DFT followed the lowest if it came within about 0.6 eV of the hops. Every energy here is DFT's, but which sites a saddle joins, and the stability of each point in other directions, rest on that corrected potential. An exchange that DFT didn't follow can still end far below the adatom's lowest site.", "left_out": "The energies have no zero-point or thermal part, and no spin–orbit coupling. The cell is neutral, and the surface has no defects but those named."}, "known_errors": ["No measurement on a strained, capped, alloyed or partly covered metal was compared. Against 87 measured barriers on flat faces, mostly of metals, r²SCAN+rVV10's median error is 26% (0.08 eV), more often too high than too low, which misses our mark of 20%. Between cases that share an adatom or a substrate and differ by over 0.1 eV, it has the right order in 169 of 186 pairs, with a mean error of 47% of the mean difference. The measurements have errors too, and those of different laboratories sometimes differ severalfold. On the 67 that all three have, the median errors are 25% in r²SCAN+rVV10, 26% in PBEsol and 19% in RPBE.", "Against 26 measured adsorption energies of metal atoms, nearly all on metals, r²SCAN+rVV10's median error is 26% (0.53 eV; always guessing the measured median gives 15%), and it binds too strongly in 21. That misses our mark of 10%.", "A harder search from other starts, begun on another potential, was made for 24 random cases of this sort. It changed none of 31 barriers by over 0.03 eV, and 2 more had a value in only one of the searches. Rearranged structures are only met by chance, and it met one over 0.1 eV below the usual search's lowest in 1 of those cases. In one its lowest site was 1.6 eV (20%) higher.", "In 15 random cases on flat metals, two more layers with a finer k-mesh and more vacuum changed barriers by a mean of 0.01 eV (2% of their mean size) and at most 0.03 eV, and adsorption energies by a mean of 0.04 eV (1% or less of their mean size) and at most 0.14 eV. In 1 case the larger cell gave no barrier. In one more the two cells' lowest sites were unlike structures, 2.8 eV apart.", "In 11 random cases on flat metals, a wider cell changed barriers by a mean of 0.01 eV (3% of their mean size) and at most 0.07 eV, and adsorption energies by a mean of 0.04 eV (1% of their mean size) and at most 0.11 eV. In one more the two cells' lowest sites were unlike structures, 1.1 eV apart."], "meanings": "An adsorption energy is from the clean slab and the free atom, and is negative where the atom binds. A barrier for hopping is the highest saddle on the lowest route that was found from the adatom's lowest site to a copy of it, less that site's energy. A structure counts as rearranged, and not as a site, if an atom of the slab has left its place, or if the adatom lies over 2 Å below where it would touch the slab from above (by covalent radii).", "doubts": ["Some of these results are doubtful; see the notes after them."], "energies_eV": {"barrier for hopping, in the easiest direction": {"r²SCAN+rVV10": 0.2, "PBEsol": 0.309, "RPBE": 0.23}, "adsorption energy": {"r²SCAN+rVV10": -4.019, "PBEsol": -4.721, "RPBE": -3.482}}, "agreement_between_methods": ["The barrier for hopping spans 0.109 eV among these 3 methods, or 44% of their mean size.", "The adsorption energy spans 1.239 eV among these 3 methods, or 30% of their mean size.", "They agree on the sign of each energy that more than one of them gives."], "rates_per_second": {"about": "At 25, 100, 250 and 400 °C, for crossing one copy of that saddle from the site that its barrier counts from, by transition-state theory with no tunnelling or recrossing. Every method takes r²SCAN+rVV10's prefactors, which treat the adatom alone, on a held slab, as a quantum harmonic oscillator. The prefactors haven't been checked against measurements, and an error of 0.1 eV in a barrier changes a rate 49-fold at 25 °C and 5.6-fold at 400 °C.", "hopping, in the easiest direction": {"prefactor": "2.7e12, 2.7e12, 2.7e12, 2.7e12 (from vibrations of 3.0, 3.3 and 6.1 THz at the site, and 3.9 and 5.8 THz across the saddle)", "r²SCAN+rVV10": "1.1e9, 5.3e9, 3.2e10, 8.5e10", "PBEsol": "1.6e7, 1.8e8, 2.8e9, 1.3e10", "RPBE": "3.5e8, 2.1e9, 1.6e10, 5.1e10", "fastest_over_slowest": "70, 30, 11, 6.5"}}, "routes_in_r²SCAN+rVV10": {"barrier for hopping, in the easiest direction": "Routes of this height span the whole plane. On the corrected potential one of them has 4 moves, of 1.6, 1.6, 1.6 and 1.6 Å, and advances by (5.4, 0.0) Å."}, "sites_and_saddles_in_r²SCAN+rVV10": {"lowest site": {"place": "an hcp hollow (above an atom of the second layer)", "nearest_neighbours_A": "1 Ir at 2.43, 2 Ru at 2.44", "height_over_the_clean_slab's_outermost_atom_A": 1.83, "most_displaced_atom_of_the_slab": "Ru, by 0.07 Å", "adatom's_Bader_charge_e": 0.31, "adatom's_Hirshfeld_moment_muB": 2.2, "cell's_moment_muB": 3.03, "change_in_the_work_function_eV": -0.48, "atoms_around_the_adatom_A": "Co 0.00 0.00 0.00; Ir 0.00 1.63 -1.80; Ru -1.40 -0.79 -1.83; Ru 1.41 -0.79 -1.83; Ru 0.00 -3.08 -1.84; Ru -2.70 1.58 -1.85; Ru 2.70 1.58 -1.85; Ru 0.00 0.02 -3.92"}, "saddle of the hop": {"energy_over_the_lowest_site_eV": 0.2, "place": "a bridge", "nearest_neighbours_A": "2 Ru at 2.37", "height_over_the_clean_slab's_outermost_atom_A": 1.86, "most_displaced_atom_of_the_slab": "Ru, by 0.09 Å", "adatom's_Bader_charge_e": 0.29, "adatom's_Hirshfeld_moment_muB": 2.22, "cell's_moment_muB": 2.51, "change_in_the_work_function_eV": -0.49, "adatom's_rough_share_of_the_motion_along_the_path": 0.97, "atoms_around_the_adatom_A": "Co 0.00 0.00 0.00; Ru -0.71 1.25 -1.88; Ru 0.73 -1.24 -1.89; Ir 2.00 1.15 -1.82; Ru -2.01 -1.17 -1.84; Ru 0.66 3.50 -1.88; Ru 3.37 -1.18 -1.88; Ir -3.39 1.17 -1.86; Ru -0.68 -0.39 -3.96; Ir -0.68 -3.52 -1.86"}}, "in_the_other_searches": {"PBEsol": {"lowest site": {"place": "an hcp hollow (above an atom of the second layer)", "nearest_neighbours_A": "2 Ru at 2.33, 1 Ir at 2.37", "size_of_the_adatom's_moment_muB": 1.8}, "saddle of the easiest hop": {"place": "a bridge", "nearest_neighbours_A": "1 Ru at 2.28, 1 Ir at 2.32", "size_of_the_adatom's_moment_muB": 1.95}}}, "clean_surface": {"work_function_eV": {"r²SCAN+rVV10": 5.27, "PBEsol": 5.29, "RPBE": 4.96}, "top_layer's_d_band_centre_from_the_Fermi_level_eV": {"r²SCAN+rVV10": {"Ir": -2.27, "Ru": -1.58}}}, "free_atom": {"moment_muB": {"r²SCAN+rVV10": 3.0, "PBEsol": 3.0, "RPBE": 3.0}}, "notes_on_the_results": {"doubts": ["For the clean slab, the program warned in r²SCAN+rVV10 that it couldn't rule out a lower magnetic state."]}, "run_times": ["r²SCAN+rVV10 relaxation of a bulk metal in the DFT code (2 atoms): 12 s on 8 vCPUs (AMD EPYC).", "r²SCAN+rVV10 relaxation of a clean slab (64 atoms): 1,536 s on 16 vCPUs (AMD EPYC).", "search for sites and paths on the learned potential PET-OMat-S v1.0.0 (65 atoms): 183 s on 8 vCPUs (AMD EPYC).", "r²SCAN+rVV10 single points that steer the search in the DFT code, 4 runs (65 atoms): 368 to 1,005 s each on 16 vCPUs (AMD EPYC, AMD EPYC 9755, Intel Xeon).", "search for sites and paths on the learned potential PET-OMat-S v1.0.0, corrected to the DFT points so far, 4 runs (65 atoms): 107 to 229 s each on 8 vCPUs (AMD EPYC, Intel Xeon).", "r²SCAN+rVV10 points that settle a minimum, and its search for lower states, in the DFT code (65 atoms): 1,266 s on 16 vCPUs (Intel Xeon).", "r²SCAN+rVV10 points that settle a saddle, and its search for lower states, in the DFT code, 2 runs (65 atoms): 3,399 to 3,959 s each on 16 vCPUs (AMD EPYC).", "r²SCAN+rVV10 single point of a clean slab, with the search for lower states, in the DFT code (64 atoms): 1,690 s on 16 vCPUs (Intel Xeon).", "r²SCAN+rVV10 states of a free atom in the DFT code (1 atoms): 275 s on 8 vCPUs (AMD EPYC).", "r²SCAN+rVV10 single points for the adatom's vibrations in the DFT code, 2 runs (65 atoms): 1,790 to 2,839 s each on 16 vCPUs (AMD EPYC 9755).", "PBEsol relaxation of a bulk metal in the DFT code (2 atoms): 8 s on 8 vCPUs (AMD EPYC).", "PBEsol relaxation of a clean slab, 2 runs (64 atoms): 22 to 223 s each on 16 vCPUs (AMD EPYC).", "PBEsol single point of a clean slab, with the search for lower states, in the DFT code (64 atoms): 533 s on 16 vCPUs (Intel Xeon).", "PBEsol states of a free atom in the DFT code (1 atoms): 26 s on 8 vCPUs (AMD EPYC).", "PBEsol points that settle a minimum, and its search for lower states, in the DFT code (65 atoms): 541 s on 16 vCPUs (Intel Xeon).", "PBEsol points that settle a saddle, and its search for lower states, in the DFT code, 2 runs (65 atoms): 383 to 794 s each on 16 vCPUs (Intel Xeon).", "PBEsol single points that steer the search in the DFT code, 2 runs (65 atoms): 159 to 184 s each on 16 vCPUs (AMD EPYC 9755).", "RPBE relaxation of a bulk metal in the DFT code (2 atoms): 8 s on 8 vCPUs (AMD EPYC).", "RPBE relaxation of a clean slab, 2 runs (64 atoms): 55 to 300 s each on 16 vCPUs (AMD EPYC, Intel Xeon).", "RPBE single point of a clean slab, with the search for lower states, in the DFT code (64 atoms): 159 s on 16 vCPUs (AMD EPYC).", "RPBE states of a free atom in the DFT code (1 atoms): 30 s on 8 vCPUs (AMD EPYC).", "RPBE points that settle a minimum, and its search for lower states, in the DFT code (65 atoms): 255 s on 16 vCPUs (AMD EPYC).", "RPBE points that settle a saddle, and its search for lower states, in the DFT code, 2 runs (65 atoms): 282 to 456 s each on 16 vCPUs (AMD EPYC)."]}